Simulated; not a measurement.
{"fragment": "Ir(CH2CHCH2)3", "formula": "IrC9H15", "covered_by": "CO*, 9 in the cell, or 5.6 a nm²", "face": "Ir(111)", "about": "Part of a network of reactions for the thermal atomic layer deposition of Ir on itself. The slab was cut from the crystal at rev-vdW-DF2's lattice (a = 3.859 Å), and is 11.1 Å thick, with its lowest 67% of atoms held. In rev-vdW-DF2's tests of this slab with Cl, CO and an adatom, a finer k-mesh than the energies' moved an energy of adsorption by up to 0.02 eV (1.0%), a wider cell (where the site was the same) by 0.05 eV (2.3%), and more held layers by 0.06 eV (2.9%), where the percentages are of those energies' mean size.", "method": "Plane-wave PAW DFT in our DFT code. rev-vdW-DF2 made the structures and vibrations, from starts that learned potentials proposed, and r²SCAN+rVV10, optB88-vdW and RPBE are single points on those structures. optB88-vdW is close kin to rev-vdW-DF2, so their agreement shows little. RPBE has no dispersion, so it binds large fragments too weakly, to the slab and to each other. A star marks what is adsorbed. Energies are electronic, with no zero-point energy unless they say so. PET-MAD ran with D3 dispersion. The slab is Ir150, with its lowest 100 atoms held, in a cell of 1.61 nm² by 32.5 Å, with a dipole correction. Its k-mesh is 2×2 shifted for structures and 3×3 shifted for energies, which are extrapolated from a Gaussian smearing of 0.2 eV. Each energy had a search for lower electronic states. rev-vdW-DF2's also tested for a magnet, and the other methods have spin only where it found one. In a bond or a structure the slab's atoms are marked (s) and the layer's (l), and z is from the slab's highest atom under the layer alone. Atoms count as bonded within 1.22 times the sum of their covalent radii plus 0.1 Å, and hollows of different stacking aren't told apart. Wavenumbers are with the slab held still, so by the reduced mass the stretch of a bond to one of its atoms is too low, by up to about half where that atom is much the lighter. The layer is held still too, so the stretch of a heavy atom's bond to one of its light atoms can be several times too low. The layer's copies are spectators, and whatever the equation names is added to them. Every structure has that same count, which stay whole on the slab but are arranged anew, and its energy is taken against the layer alone, as its own search arranged it, which needn't be the lowest way. What is added can squeeze the spectators into the rest of a small cell, which can cost more than on a wide face at this coverage. Only a metal atom that is added, bare or in a complex, may bond to spectators, and not if one of its ligands is their like. Any other bond to one counts as another species, and so as another step. Whether such a layer would form, or last at a process's temperature, isn't tested here.", "the_layer_alone_in_rev-vdW-DF2": {"copies_by_their_bonds": {"C to 1 Ir": 9}}, "known_errors": ["Against 9 binding energies of H, O and small molecules on Ru, Rh and Ir, derived from measurements, the mean absolute error was 0.33 eV (29% of the mean size) in rev-vdW-DF2, 0.49 (43%) in r²SCAN+rVV10, 0.33 (29%) in optB88-vdW and 0.29 (25%) in RPBE. In rev-vdW-DF2, all of them were too strong. RPBE's error is mostly that of NH₃ and two alkanes, which it binds too weakly or not at all. In rev-vdW-DF2, 7 differences between them of over 0.2 eV (0.61 on average) were 25% off, and 100% had the right sign. So rev-vdW-DF2 missed our pass mark (0.2 eV and 25%, with differences under 50% off and 85% right in sign). Trends between faces are barely tested. No measured case had a halogen, a precursor or a large ligand, or was on Mo or a compound.", "In all 26 whole reactions that were checked against tabulated enthalpies (of metal halides, carbonyls and RuO₄), all four methods put the way from the gaseous precursor to the film too far uphill, by a mean 1.6 to 1.9 eV a molecule (47% to 57% of the mean size). Their spread doesn't show this error, and how it's shared among the steps is unknown.", "That check is of clean faces. Among spectators only two values were checked, water's binding among O on Ru and CO's barrier to burning among O on Rh (with 0.44 of a layer, against the measured 0.5), and the mean absolute error was 0.18 eV (20% of the mean size) in rev-vdW-DF2, 0.33 (37%) in r²SCAN+rVV10, 0.18 (21%) in optB88-vdW and 0.27 (30%) in RPBE. These are too few for a pass.", "A lower arrangement may exist. A fragment that is no step's reactant has seldom had such a start.", "Of 161 random states and tops on covered faces, a search twice as long from another seed found one lower by over 0.1 eV for 29 (18%), by 1.12 eV at most, and only a higher one for 25. It found one for 1 of the 2 that had none.", "In 14 random cases with no spin in the narrower cells, VASP's r²SCAN+rVV10 gave the saddles' heights over their two ends within 0.008 eV of this program's on average (1.0% of their mean size), and 0.04 eV at worst."], "search": "The learned potential PET-MAD relaxed 56 starts, and then 32 changes to the lowest. The starts brought the free molecule down onto the layer or into a hole in it, or took its poses from the clean face, so a lower form may lie behind a barrier. Another learned potential relaxed the lowest again. DFT relaxed 5 of the proposed structures.", "reaction": "Ir(CH2CHCH2)3(g) → Ir(CH2CHCH2)3*", "its_energy_eV": {"covered": {"rev-vdW-DF2": -1.25, "r²SCAN+rVV10": -1.59, "optB88-vdW": -1.43, "RPBE": 0.56, "range": "2.15 eV, 178% of their mean size (0.34 eV without RPBE)", "signs": "differ, but only by RPBE's"}, "clean": {"rev-vdW-DF2": -1.47, "r²SCAN+rVV10": -1.8, "optB88-vdW": -1.54, "RPBE": 0.05}}, "rise_from_the_clean_face_eV": {"rev-vdW-DF2": 0.23, "r²SCAN+rVV10": 0.21, "optB88-vdW": 0.1, "RPBE": 0.51, "range": "0.41 eV, 156% of their mean size (0.13 eV without RPBE)", "signs": "agree"}, "in_rev-vdW-DF2": {"bonded": "C to 1 Ir", "bonded_on_the_clean_face": "C to 1 Ir (×2)", "bonds_to_the_slab_Å": {"C7–Ir(s)": [2.17]}, "own_bonds_Å": {"Ir1–C2": 2.24, "Ir1–C5": 2.18, "C2–C5": 1.41, "C5–C7": 1.47, "Ir1–C10": 2.12, "Ir1–C13": 2.14, "C10–C13": 1.44, "Ir1–C15": 2.22, "C13–C15": 1.42, "Ir1–C18": 2.24, "Ir1–C21": 2.19, "C18–C21": 1.41, "Ir1–C23": 2.19, "C21–C23": 1.42}, "bader_charge_e": 0.54, "bader_charges_e": {"Ir1": 0.62, "C2": -0.11, "C5": -0.09, "C7": -0.14, "C10": -0.07, "C13": -0.06, "C15": -0.09, "C18": -0.13, "C21": -0.04, "C23": -0.11}, "work_function_eV": {"the_layer_alone": 6.1, "with_it": 4.54}, "wavenumbers_cm-1": "27 31 45 48 81 91 121 150 167 191 205 231 317 319 350 376 386 391 403 453 460 506 547 586 683 782 797 800 813 830 896 905 911 932 934 937 957 963 971 981 987 991 1011 1018 1052 1161 1171 1189 1208 1209 1216 1350 1379 1382 1385 1450 1456 1469 1474 1480 2660 2985 3008 3008 3021 3026 3043 3048 3066 3070 3096 3105 3109 3115 3127", "to_the_nearest_spectators_Å": ["H24–O(l) 2.60", "H4–O(l) 2.71", "H4–O(l) 2.75"], "structure_Å": "Ir1 0.00 0.00 4.27; C2 1.75 0.65 3.02; H3 1.97 -0.20 2.37; H4 2.59 1.06 3.57; C5 0.63 1.47 2.78; H6 0.65 2.52 3.11; C7 -0.57 1.04 2.04; H8 -0.83 -0.04 2.23; H9 -1.43 1.68 2.28; C10 0.81 0.37 6.19; H11 1.89 0.31 6.28; H12 0.25 -0.19 6.94; C13 0.24 1.59 5.67; H14 0.88 2.42 5.35; C15 -1.14 1.56 5.35; H16 -1.85 1.03 5.98; H17 -1.56 2.38 4.75; C18 0.36 -2.05 3.45; H19 1.38 -2.37 3.24; H20 -0.32 -2.14 2.59; C21 -0.14 -2.12 4.77; H22 0.52 -2.44 5.58; C23 -1.39 -1.50 5.05; H24 -2.20 -1.55 4.32; H25 -1.71 -1.43 6.09; Ir(s) -0.44 0.93 -0.12; O(l) -4.31 -0.89 2.95; O(l) 5.21 0.68 2.98; O(l) 3.45 3.61 2.98"}, "notes": ["Ir(CH2CHCH2)3* is bound differently on the clean face (C to 1 Ir (×2)), so the two faces' values are of unlike states."], "run_times": ["a search for a fragment's layers with the learned potential PET-MAD (212 atoms): 5,103 s on 16 vCPUs (AMD EPYC).", "anneals by molecular dynamics, and relaxations with a learned potential, and not DFT (168 atoms): 141 s on one shared H100.", "relaxations with a learned potential, and not DFT, 2 runs (168 to 193 atoms): 1 to 3 s each on one shared H100.", "rev-vdW-DF2 relaxation of a slab in our DFT code, 9 runs (168 to 193 atoms): 200 to 2,197 s each on 16 vCPUs (AMD EPYC, Intel Xeon).", "a run of our DFT code that needed more memory, 3 runs (168 to 193 atoms): 357 to 1,147 s each on 16 vCPUs (Intel Xeon).", "rev-vdW-DF2 single point on a slab in our DFT code, with a search for lower electronic states, 3 runs (168 to 193 atoms): 722 to 909 s each on 32 vCPUs (AMD EPYC, Intel Xeon).", "a search for a fragment's poses with the learned potential PET-MAD (175 atoms): 2,022 s on 16 vCPUs (AMD EPYC).", "a search for a fragment's poses among spectators with the learned potential PET-MAD (193 atoms): 969 s on 16 vCPUs (Intel Xeon).", "r²SCAN+rVV10 single point on a slab in our DFT code, with a search for lower electronic states, 2 runs (168 to 193 atoms): 895 to 902 s each on 16 vCPUs (AMD EPYC).", "optB88-vdW single point on a slab in our DFT code, with a search for lower electronic states, 2 runs (168 to 193 atoms): 349 to 353 s each on 16 vCPUs (AMD EPYC, Intel Xeon).", "RPBE single point on a slab in our DFT code, with a search for lower electronic states, 2 runs (168 to 193 atoms): 244 to 751 s each on 16 vCPUs (AMD EPYC, Intel Xeon).", "rev-vdW-DF2 single point on a slab in our DFT code, with a search for lower electronic states (168 atoms): 229 s on 16 vCPUs (Intel Xeon).", "rev-vdW-DF2 force constants of an adsorbate by finite differences in our DFT code, 5 runs (193 atoms): 1,744 to 4,198 s each on 16 vCPUs (AMD EPYC, Intel Xeon)."]}